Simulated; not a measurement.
{"formula": "Ca2AlRuO6", "space_group": "C2/m", "property": "electric field gradients and quadrupole couplings", "method": {"name": "r²SCAN", "program": "dft", "known_error": "In our tests on 74 crystals, none a known magnet or with a U, 83 quadrupole couplings lay typically 10% from the measured ones, but small ones can be far off, and in four salts with nearly degenerate d orbitals Fe's Mössbauer splittings were mostly 1.6 to 3 times too large."}, "notes": ["The gradients are for atoms at rest. Vzz is the tensor's principal value of largest size. A coupling is the size of eQVzz/h, for the isotope's tabulated quadrupole moment Q (Stone, IAEA, INDC(NDS)-0833, 2021). A site's number counts its element's sites in the structure's order.", "The gradients are those of the magnetic state, whose order, uneven filling of the orbitals or slight distortion can give a site a gradient or an asymmetry that the structure's symmetry forbids. Where it makes a site's atoms differ, the largest is given. An NQR line leaves out the hyperfine field of that order, which would split it.", "The remaining notes are on the crystal's structure and ground state.", "r²SCAN can choose the wrong magnetic order, or give one to a crystal that really has none."], "caution": "Some of these results are doubtful; see the notes after them.", "values": {"sites": {"Ca": {"Vzz_1e21_V_per_m2": -2.23, "asymmetry": 0.43, "isotope": "43Ca", "quadrupole_coupling_size_MHz": 2.2, "highest_NQR_line_MHz": 0.461}, "Al": {"Vzz_1e21_V_per_m2": 0.138, "asymmetry": 0.27, "Vzz_axis": "along b", "isotope": "27Al", "quadrupole_coupling_size_MHz": 0.49, "highest_NQR_line_MHz": 0.145}, "Ru": {"Vzz_1e21_V_per_m2": 0.62, "asymmetry": 0.92, "isotope": "101Ru", "quadrupole_coupling_size_MHz": 6.91, "highest_NQR_line_MHz": 1.85}, "O1": {"Vzz_1e21_V_per_m2": 7.29, "asymmetry": 0.22, "isotope": "17O", "quadrupole_coupling_size_MHz": 4.51, "highest_NQR_line_MHz": 1.34}, "O2": {"Vzz_1e21_V_per_m2": 7.28, "asymmetry": 0.04, "isotope": "17O", "quadrupole_coupling_size_MHz": 4.5, "highest_NQR_line_MHz": 1.35}}}, "structure": {"cell": {"a": 9.217, "b": 5.326, "c": 5.368, "beta": 125.58}, "sites": [["Ca", "4i", 0.2506, 0, 0.76], ["Al", "2a", 0, 0, 0], ["Ru", "2d", 0, 0.5, 0.5], ["O", "4i", 0.2467, 0, 0.3251], ["O", "8j", 0.0424, 0.2467, 0.7958]], "relaxed_in": "r²SCAN", "starting_structure": "a calculated one from the Alexandria database"}, "ground_state": {"method": "r²SCAN", "program": "dft", "energy_above_hull_meV_per_atom": 0, "magnetic_order": "antiferromagnetic"}, "notes_on_the_results": {"notes": ["By Löwdin's projections, Al's p orbital along the axis of Vzz holds 0.46 electrons, and the two across it 0.46 each on average. These counts move charge from anions to cations, so they compare only between sites with like neighbours, and to about 0.03 electron. In our tests an imbalance of under 0.2 electron followed the gradient poorly.", "Where the asymmetry is near 1, Vzz's sign and axis say little.", "The remaining notes are on the crystal's structure and ground state.", "In rougher runs, whose k-points may differ, another magnetic order has nearly the lowest one's energy, and a gap in r²SCAN that is about 0.4 eV narrower.", "Without a U, the gap in r²SCAN of a compound with moments on an open d shell can be several times too narrow.", "The ground state leaves out spin–orbit coupling, which is strong on Ru, and can change or remove the moments, and with them the order and any gap."]}, "run_times": {"this_property": ["r²SCAN single point with electric field gradients (40 atoms, 96 k-points, spin-polarised): 31 s on 16 vCPUs (AMD EPYC).", "r²SCAN single point (40 atoms, 96 k-points, spin-polarised): 44 s on 16 vCPUs (AMD EPYC).", "Together these used 20 vCPU-minutes."]}}